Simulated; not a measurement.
{"formula": "Na2Sc2NpSe6", "space_group": "C2/m", "property": "magnetic ground state among collinear orders", "method": {"name": "r²SCAN+rVV10", "program": "dft", "known_error": "On compounds of Ce, Yb and the actinides in our tests, it told rightly whether a magnet has a net moment or is an antiferromagnet in 29 of 41, and gave moments to 30 of 43 that have no magnetic order."}, "notes": ["The moments are spins alone, and a site's is that within a sphere whose radius is about 0.4 of its atom's shortest bond.", "A label such as Se1 counts that element's sites, in the structure's order.", "A partly filled 5f shell has several states in r²SCAN, and a calculation can end in one that is up to 0.1 eV per atom above the lowest, with another gap and another ranking of the magnetic orders.", "The moments on neptunium are the spins alone, without the orbital moment, which opposes the spin and is usually as large or larger. The real moments on neptunium, and their order, may be quite different, or they may vanish.", "r²SCAN puts the filled 5f levels of neptunium too high and the empty ones too low, so the real gap may be much wider than r²SCAN's."], "caution": "Some of these results are doubtful; see the notes after them.", "values": {"magnetic_order": "antiferromagnetic", "kind_of_order_is_decided_in_this_method": true, "net_moment_μB_per_formula_unit": 0.0, "site_moments_μB": {"Np": [3.04, -3.04], "Se1": [0.03, -0.03]}, "list_of_orders": [{"order": "the ground state's order (spins opposed in none of the Np–Np pairs at 6.84 Å, all at 6.87 Å and none at 7.24 Å)", "energy_meV_per_magnetic_atom": -2.1}, {"order": "spins opposed in all of the Np–Np pairs at 6.84 Å, half at 6.87 Å and all at 7.24 Å", "energy_meV_per_magnetic_atom": -1.9}, {"order": "spins opposed in none of the Np–Np pairs at 6.84 Å, all at 6.87 Å and all at 7.24 Å", "energy_meV_per_magnetic_atom": -1.7}, {"order": "spins opposed in all of the Np–Np pairs at 6.84 Å, half at 6.87 Å and none at 7.24 Å", "energy_meV_per_magnetic_atom": -1.4}, {"order": "parallel spins", "energy_meV_per_magnetic_atom": 0}]}, "structure": {"cell": {"a": 6.839, "b": 11.917, "c": 7.24, "beta": 108.26}, "sites": [["Na", "4g", 0, 0.1646, 0], ["Sc", "4h", 0, 0.333, 0.5], ["Np", "2c", 0, 0, 0.5], ["Se", "4i", 0.2701, 0, 0.2765], ["Se", "8j", 0.2446, 0.1716, 0.7231]], "relaxed_in": "r²SCAN+rVV10", "starting_structure": "a calculated one from the Alexandria database"}, "ground_state": {"method": "r²SCAN+rVV10", "program": "dft", "energy_above_hull_meV_per_atom": 31}, "notes_on_the_results": {"notes": ["By their coarse meshes of k-points, the list's energies can be several meV off.", "Spins are parallel out to 6.84 Å, and opposed in all of the Np–Np pairs at 6.87 Å and in none at 7.24 Å. The spins form alternating (010) layers, 6.0 Å apart. With its spins parallel, the net moment is 3.00 μB per formula unit, which counts the spin outside the spheres too.", "This is the lowest state found from six collinear starts. The list's distances and energies, per Np, are from rougher runs with fewer k-points, on the structure relaxed from parallel spins. With the full k-points, and relaxed only where that promised a gain, this state lies 1.5 meV per Np below parallel spins. Relaxing this order promised next to no gain, so its structure is the one to which the parallel start relaxed. The list leaves out further states, from −0.2 up.", "Its bands and formation energy have no values with spin–orbit coupling, since the further runs for that didn't find the crystal's gap again, even without the coupling.", "The sizes of their spin moments in μB with the coupling, and in brackets without it, are: Np 2.87 (3.02)."]}}